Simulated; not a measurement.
{"formula": "C10H6F4O4", "space_group": "P2_1/c", "property": "relaxed structure and formation energy", "method": {"name": "r²SCAN+rVV10", "program": "dft", "known_error": "On molecular and organic crystals with hydrogen in our tests, none with a Hubbard U, it put 14 formation energies 0.1 eV per atom below their measured enthalpies, and made volumes 5% too small, on average. Its competing phases and elements may have used any of our builds. Put on one zero, their energies agreed within 0.13 meV per atom in nine of ten, but about one magnetic run in fifty ended in another state."}, "notes": ["The hull is built from a list of measured and predicted phases of these elements, in the same method. Most of those were relaxed by a learned potential and then loosely by DFT, which in a few left the potential's cell as it was.", "The formation energy leaves out zero-point energy, which matters with so much hydrogen.", "The cohesive energy is relative to free atoms, and not to free molecules.", "An organic compound can lie far above the hull and still keep, since its bonds change only over high barriers.", "The groups are judged by their atoms' distances, and leave out bonds to metals.", "A label such as C1 counts that element's sites, in the structure's order.", "The formation energy is relative to graphite, H₂ molecules, O₂ molecules and F₂ molecules.", "Our list of phases has no other structure of this formula, so none was compared.", "In a crystal of molecules, the gap in r²SCAN+rVV10 was typically 35 to 45% narrower than by G₀W₀ in our tests."], "values": {"formation_energy_eV_per_atom": -0.648, "energy_above_hull_meV_per_atom": 318, "cohesive_energy_eV_per_atom": 5.07, "band_gap_eV": 3.15, "gap_is_direct": false, "least_direct_gap_eV": 3.16, "density_g_per_cm3": 1.87, "volume_Å3_per_atom": 9.83, "magnetic_order": "none", "covalent_groups_of_non_metals_per_formula_unit": {"C10H6F4O4": 1}, "dimensions_of_bonding": 0, "is_polar": false, "nearest_neighbours_Å": {"C–H": 1.09, "C–O": 1.21, "C–F": 1.33, "C–C": 1.38}, "neighbours": {"C1": "3 C (2 at 1.39 and 1 at 1.49 Å)", "C2": "2 O at 1.21 and 1.32 Å (125° apart) and 1 C at 1.49 Å", "C3 and C4": "1 F at 1.33 Å and 2 C at 1.38 to 1.39 Å", "C5": "3 H at 1.09 Å and 1 O at 1.45 Å", "H1, H2 and H3": "1 C at 1.09 Å", "O1": "1 C at 1.21 Å", "O2": "2 C at 1.32 and 1.45 Å (116° apart)", "F1 and F2": "1 C at 1.33 Å"}, "lowest_mixture_of_other_formulas": [{"formula": "(H3O)(HF)3F", "space_group": "P-1", "share_of_atoms": 0.458, "formation_energy_eV_per_atom": -1.541, "structure_is_from": "the Materials Project"}, {"formula": "C", "share_of_atoms": 0.354}, {"formula": "CO2", "space_group": "Pa-3", "share_of_atoms": 0.188, "formation_energy_eV_per_atom": -1.384, "structure_is_from": "the Materials Project"}], "energy_above_that_mixture_meV_per_atom": 318}, "measured": ["Measured at an unlisted temperature: a = 6.332 Å, b = 4.701 Å, c = 17.947 Å and β = 104.95° (Gong et al., Chem. Sci., 2015; COD 1519399). The relaxed volume is 8.6% smaller. In the measured cell, the relaxed fractional coordinates put the farthest atom 0.51 Å from its measured place. One C atom's 2 nearest O in the measured crystal lie at a mean of 1.24 Å, and in the relaxed one the same atoms lie at a mean of 1.27 Å. Either the calculation or the measurement may be at fault, since published coordinates are often much less sure than the cell.", "Measured: volume 10.75 Å³/atom (296 K, diffraction)."], "structure": {"cell": {"a": 6.25, "b": 4.607, "c": 17.189, "beta": 107.52}, "sites": [["C", "4e", 0.024, 0.2037, 0.4412], ["C", "4e", 0.0417, 0.0839, 0.878], ["C", "4e", 0.1815, 0.5715, 0.0654], ["C", "4e", 0.205, 0.1275, 0.5082], ["C", "4e", 0.2728, 0.597, 0.304], ["H", "4e", 0.1607, -0.0336, 0.7448], ["H", "4e", 0.2405, 0.8196, 0.3186], ["H", "4e", 0.4469, 0.5699, 0.306], ["O", "4e", 0.1094, 0.0778, 0.1574], ["O", "4e", 0.2401, 0.0991, 0.8652], ["F", "4e", 0.3578, 0.6184, 0.1301], ["F", "4e", 0.4029, 0.2423, 0.0223]], "relaxed_in": "r²SCAN+rVV10", "before_relaxation": {"source": "a measured one from the Crystallography Open Database", "space_group": "P2_1/c", "cell": {"a": 6.332, "b": 4.701, "c": 17.947, "beta": 104.95}, "sites": [["C", "4e", 0.0295, 0.1824, 0.4415], ["C", "4e", 0.0548, 0.1231, 0.8794], ["C", "4e", 0.166, 0.5451, 0.064], ["C", "4e", 0.1951, 0.1322, 0.5073], ["C", "4e", 0.2871, 0.5211, 0.3049], ["H", "4e", 0.1952, 0.0338, 0.7556], ["H", "4e", 0.2579, 0.7155, 0.3152], ["H", "4e", 0.4376, 0.5016, 0.3044], ["O", "4e", 0.0828, 0.0384, 0.1522], ["O", "4e", 0.2427, 0.1589, 0.8639], ["F", "4e", 0.3285, 0.573, 0.1267], ["F", "4e", 0.3836, 0.2314, 0.0187]]}}, "notes_on_the_results": {"notes": ["DFT reaches this structure both by itself and after a learned potential has taken the relaxation's first steps. No distortion of lower symmetry was looked for, except any that an order of spins or orbitals brings, so the crystal may be unstable against one.", "Its volume ends 9% smaller than in the measured structure from which it began. The calculation leaves out thermal and zero-point expansion.", "The strongest bonds, judged by their lengths, form separate C₁₀H₆O₄F₄ groups, and the shortest contact between those is H–F at 2.49 Å. Between atoms other than H it is F–F at 2.76 Å.", "No moments survive from a start with parallel spins.", "The band gap is indirect, from Γ to a point near k = (0, 0.44, 0). The least direct gap lies at a point near k = (0, 0.44, 0). Here k is in the reciprocal axes of the conventional cell."]}, "run_times": {"relaxation_and_ground_state": ["The learned potential PET-MAD, first guess at the structure, which DFT may not use (48 atoms): 24 s on 4 vCPUs (AMD EPYC).", "r²SCAN+rVV10 single point, 2 runs (48 atoms, 18 k-points, spin-polarised): 11 to 12 s each on 16 vCPUs (Intel Xeon).", "r²SCAN+rVV10 relaxation, 5 runs (48 atoms): from 11 s (24 k-points, 2 steps) to 59 s (18 k-points, 18 steps) on 16 vCPUs (Intel Xeon), summing to 2.4 min.", "r²SCAN+rVV10 single point with band energies, 3 runs (48 atoms, 24 k-points): from 9 s (bands at 9 k-points) to 29 s (bands at 55 k-points) on 16 vCPUs (Intel Xeon), summing to 50 s.", "Together these used 59 vCPU-minutes."]}}